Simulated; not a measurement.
{"formula": "InTi3Se6", "space_group": "R-3", "property": "plasma frequency and Fermi velocity", "method": {"name": "r²SCAN+rVV10", "program": "The DFT code and BoltzTraP2 26.3.1", "known_error": "In our tests on 28 metals, its plasma frequencies missed the measured ones by 13% in the median and were mostly too high, most of all in the magnets Fe and FeSn, at 1.7 and 2.6 times the measured."}, "notes": ["BoltzTraP2 interpolated the bands from 432 irreducible k-points. The sums over the Fermi surface are at 300 K, without spin–orbit coupling. The plasma frequency is Drude's, unscreened. All electrons are taken to have one mean free path λ, which isn't calculated. Correlations that make electrons heavier are left out."], "structure": {"cell": {"a": 6.165, "c": 23.249}, "sites": [["In", "3a", 0, 0, 0], ["Ti", "3b", 0, 0, 0.5], ["Ti", "6c", 0, 0, 0.1678], ["Se", "18f", 0.0004, 0.3326, 0.4341]], "relaxed_in": "r²SCAN+rVV10", "starting_structure": "a calculated one from the Open Quantum Materials Database"}, "values": {"plasma_frequency_eV": 2.16, "rms_fermi_velocity_1e5_m_per_s": 3.35, "resistivity_times_mean_free_path_1e-16_ohm_m2": 36.8, "lowest_plasma_frequency_eV": 0.81, "highest_plasma_frequency_eV": 2.59, "resistivity_times_mean_free_path_along_best_axis_1e-16_ohm_m2": 25.9, "resistivity_times_mean_free_path_along_worst_axis_1e-16_ohm_m2": 227}, "ground_state": {"method": "r²SCAN+rVV10", "program": "dft", "energy_above_hull_meV_per_atom": 52, "magnetic_order": "none"}, "notes_on_the_results": {"notes": ["The plasma frequency is 2.59 eV in the ab plane and 0.81 along c, with a root mean square of 2.16. On their own k-mesh, these sums have 0.41 states per eV and atom at the Fermi level.", "The resistivity times λ is 25.9 × 10⁻¹⁶ Ω m² in the ab plane and 227 along c, with a harmonic mean of 36.8."]}, "run_times": {"this_property": ["r²SCAN+rVV10 single point with band energies, 5 runs (10 atoms, 196 k-points): from 11 s (bands at 56 k-points) to 29 s (bands at 320 k-points) on 16 vCPUs (AMD EPYC), summing to 96 s.", "BoltzTraP2, band interpolation and Boltzmann transport, 3 runs (10 atoms, 6 bands): from 2 s (56 irreducible k-points) to 3 s (432 irreducible k-points) on 4 vCPUs (AMD EPYC), summing to 7 s.", "Together these used 26 vCPU-minutes."]}}